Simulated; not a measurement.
{"formula": "BaScHS2", "space_group": "P4/mmm", "property": "Bader charges", "method": {"name": "r²SCAN, with Bader's analysis of the density", "program": "our DFT code", "known_error": "In our tests on over 100 crystals, our DFT code's and VASP's mean charges of an element differed by 0.01 e in the median, and by about 0.3 e at most, in perchlorates, where our DFT code's match a calculation with all the electrons."}, "notes": ["A Bader charge is not an oxidation state: in a salt it's usually smaller, and in an alloy it also counts how the atoms share the space.", "Our own script averages the atoms' charges, and gives any maximum of the density on a bond between two like atoms of a non-metal or metalloid to those atoms.", "The remaining notes are on the crystal's structure and ground state.", "The gap in r²SCAN is typically 20 to 30% too narrow, by our tests."], "structure": {"cell": {"a": 5.074, "c": 4.132}, "sites": [["Ba", "1a", 0, 0, 0], ["Sc", "1d", 0.5, 0.5, 0.5], ["H", "1c", 0.5, 0.5, 0], ["S", "2e", 0, 0.5, 0.5]], "relaxed_in": "r²SCAN", "starting_structure": "a calculated one from the Alexandria database"}, "values": {"mean_charges_e": {"Ba": 1.51, "Sc": 1.87, "H": -0.67, "S": -1.36}, "mean_basin_volumes_Å3": {"Ba": 25.7, "Sc": 10.4, "H": 12.0, "S": 29.2}}, "ground_state": {"method": "r²SCAN", "program": "our DFT code", "energy_above_hull_meV_per_atom": 32, "magnetic_order": "none"}, "run_times": {"this_property": ["Our DFT code, r²SCAN single point with Bader charges (5 atoms, 360 k-points): 15 s on 4 vCPUs (Intel Xeon)."]}}